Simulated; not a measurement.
{"formula": "BaGd2PtO5", "space_group": "P4/mbm", "property": "magnetocrystalline anisotropy and orbital moments", "method": {"name": "r²SCAN with spin–orbit coupling, in the projected form, by second variation, and then self-consistently, without the spins' canting", "program": "dft", "known_error": "On insulators of Gd and Eu in our tests, the results that passed our checks missed the measured anisotropy by up to 0.4 meV for each such atom. r²SCAN has no unique form for spins that can tilt. On 60 random magnets with small cells, in the DFT code but with older PAW data and coarser k-meshes, the spin–orbit part in its multicollinear form, which we trust less, differed from the projected form's by a median of 21%, and had the other sign for 6."}, "notes": ["These values belong to the calculated collinear order, which may well not be the real one, and another order would have others.", "A half-filled f shell has next to no orbital moment, so its own anisotropy is small. In our tests on gadolinium and on compounds of it and of europium, the results that passed our checks missed the measured anisotropy by up to 0.4 meV for each such atom in insulators, in r²SCAN, and by up to 1.8 in metals, in PBEsol.", "The anisotropy is for 0 K, and includes the dipolar energy. We haven't tested the orbital moments against measurements.", "The remaining notes are on the crystal's structure and ground state.", "The gap in r²SCAN is typically 20 to 30% too narrow, by our tests.", "With spin–orbit coupling a gap in r²SCAN is usually too narrow, so it needn't be nearer the real one than the gap without.", "r²SCAN can choose the wrong magnetic order, or give one to a crystal that really has none."], "structure": {"cell": {"a": 6.627, "c": 5.905}, "sites": [["Ba", "2a", 0, 0, 0], ["Gd", "4h", 0.1743, 0.6743, 0.5], ["Pt", "2d", 0, 0.5, 0], ["O", "2b", 0, 0, 0.5], ["O", "8k", 0.3598, 0.8598, 0.2574]], "relaxed_in": "r²SCAN", "starting_structure": "a measured one from the Crystallography Open Database"}, "values": {"anisotropy_constant_MJ_per_m3": 0.13, "anisotropy_energy_meV_per_magnetic_atom": 0.053, "easy_axis": "c", "direction_is_clear_of_the_known_error": false, "orbital_moments_μB": {"spins along c": {"Gd": 0.016}, "spins along a": {"Gd": 0.017}}}, "ground_state": {"method": "r²SCAN", "program": "dft", "energy_above_hull_meV_per_atom": 0, "magnetic_order": "antiferromagnetic"}, "notes_on_the_results": {"notes": ["In the calculated order, spins are parallel out to 3.27 Å, and opposed in all of the Gd–Gd pairs at 3.46 Å and in none at 4.90 Å. The real crystal's pattern can be another.", "Spin–orbit coupling is added to the collinear state by second variation, and then self-consistently. In r²SCAN the spin moments within atomic spheres are Gd ±6.84 μB. Without spin–orbit coupling, and on a rough k-mesh, the gap is about 3.0 eV. With the coupling, the narrowest in the self-consistent runs is 2.73 eV.", "The easy axis comes out as c. Spins at right angles to it, along a, cost 0.053 meV per magnetic atom more, so K = 0.130 MJ/m³. K is less than semilocal functionals can miss by for half-filled f shells, so which direction is easier isn't settled.", "In meV per magnetic atom, the energy along a less that along c is made of −0.052 from spin–orbit coupling in second variation, −0.002 from making it self-consistent and +0.106 from the dipolar fields between the atoms (without a sample's shape). Half the change in each element's spin–orbit energy is Ba +0.000, Gd −0.063, Pt +0.014, O +0.007. That splits what two elements cause together equally between them, and would add up to the first part if second order were exact.", "Orbital moments are means over a site's atoms, projected on orthogonalised (Löwdin) atomic orbitals, in second variation, and positive where parallel to the atom's spin.", "The dipolar part is summed over the spin density of the run without spin–orbit coupling. It leaves out each atom's field on itself, taking an atom to be all the points that lie nearest to it. With touching spheres as the atoms, it would be +0.107 meV per magnetic atom, in place of +0.106.", "In its projected form, r²SCAN sees the spin density only along the direction that is being tested, so a tilt of the spins away from that direction has no exchange field. Symmetry lets the spins cant when they lie along some of these directions. The projected form leaves out the energy of that canting, which can exceed the whole anisotropy, and reverse its sign. Second variation in the multicollinear form, which includes canting but can also give an ion a false anisotropy, above all one of spin ½, would make the whole energy along a less that along c +0.043 meV per magnetic atom, in place of +0.053.", "The finest k-mesh has 288 points, with a smearing of 0.05 eV. The directions are compared by their free energies at that smearing. The PAW data and the cutoff, of 627 eV, are the defaults of the DFT code."]}, "run_times": {"this_property": ["r²SCAN single point (18 atoms, 36 k-points, spin-polarised): 7 s on 16 vCPUs (Intel Xeon).", "NumPy and SciPy, dipolar sum over the spin density: 7 s on 16 vCPUs (Intel Xeon).", "r²SCAN single point with force-theorem magnetic anisotropy, continued from the converged state (18 atoms, 36 k-points, 288-point k-mesh for the non-self-consistent bands, spin-polarised): 55 s on 16 vCPUs (Intel Xeon).", "r²SCAN+SOC single point, 2 runs (18 atoms, 288 k-points, non-collinear): 63 s to 2.0 min each on 16 vCPUs (Intel Xeon).", "r²SCAN single point with force-theorem magnetic anisotropy (18 atoms, 36 k-points, 288-point k-mesh for the non-self-consistent bands, spin-polarised): 86 s on 16 vCPUs (Intel Xeon).", "Together these used 90 vCPU-minutes."]}}